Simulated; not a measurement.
{"formula": "V3CS3", "space_group": "P2_1/m", "property": "altermagnetism and spin splitting", "method": {"name": "r²SCAN", "program": "dft", "known_error": "Its classing of a given order agreed with a second analysis for all 137 antiferromagnets in our tests, so it is as sure as the calculated order and structure."}, "notes": ["In the calculated order, spins are opposed in all of the V1–V3 pairs at 2.71 Å and in none of the V2–V3 pairs at 2.82 Å. An element's sites are numbered as they come in the structure. The real crystal's pattern can be another.", "The remaining notes are on the crystal's structure and ground state.", "r²SCAN can give a metal moments that are too large, or that the real one lacks, and can choose the wrong order."], "structure": {"cell": {"a": 6.709, "b": 3.203, "c": 9.268, "beta": 91.09}, "sites": [["V", "2e", 0.0933, 0.25, 0.3945], ["V", "2e", 0.1249, 0.25, 0.8339], ["V", "2e", 0.6896, 0.25, 0.3744], ["C", "2e", 0.1139, 0.25, 0.6158], ["S", "2e", 0.1229, 0.25, 0.129], ["S", "2e", 0.6257, 0.25, 0.6199], ["S", "2e", 0.627, 0.25, 0.132]], "relaxed_in": "r²SCAN", "starting_structure": "a calculated one from the Alexandria database"}, "values": {"is_altermagnet": false, "largest_spin_moment_within_a_sphere_μB": 0.99}, "ground_state": {"method": "r²SCAN", "program": "dft", "energy_above_hull_meV_per_atom": 188, "magnetic_order": "antiferromagnetic"}, "notes_on_the_results": {"notes": ["It isn't an altermagnet, since a translation takes one spin's atoms to the other's, which makes the two spins' bands the same at every k-point. None of the orders that were searched is one."]}}